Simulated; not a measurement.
{"material": "amorphous Y₀.₉Zn₀.₁O₁.₄₅ on GaN", "family": "amorphous insulators on GaN and silicon carbide", "design": {"channel": "GaN", "host": "Y", "guest": "Zn", "share": 0.1, "nitrogen": 0}, "what": "one cell of amorphous Y₀.₉Zn₀.₁O₁.₄₅", "formula": "Y36Zn4O58", "method": "Quenched from the melt with the learned potential PET-MAD, which also gave the vibrations, and relaxed with its cell in r²SCAN (our DFT code). The gap with vibrations is from one snapshot, so its difference from the gap at rest is noisy. A gap is at Γ. It passes over one filled level for every 20 anions, and up to as many empty ones that are spread over fewer than ten atoms. The optical permittivity is from r²SCAN in VASP.", "check_against_measurements": {"summary": "Barriers for holes were compared with 18 photoemission values from three groups, mostly of simple oxides on GaN. A change of insulator within one group's values was 0.63 eV off, against 1.03 eV for predicting no change, but among the metal oxides alone it was hardly better than predicting no change. Barriers for electrons failed the same check (1.6 eV off, no better than no change), and oxynitrides, the interface's own dipole and the other properties are unchecked.", "properties": {"barrier for holes": {"bar": "missed, with an error in a change of 0.63 eV, where 0.5 was allowed and predicting no change gives 1.03", "least_change_taken_as_resolved": "0.65 eV"}}, "failed": {"barrier for electrons": "an error in a change of 1.63 eV, against a bar of 0.50 and 1.60 for predicting no change"}}, "known_limit": "Against 12 measured cases on GaN and SiC, ten of this method's conduction edges were within about 0.8 eV, as often high as low. MgO's was about 3 eV too low, and that of an oxide of Al and Ti 1.5 eV too high. So a change in the barrier for electrons between insulators was no better than predicting none.", "caveats": ["By our own rule, a cell is partly crystallised if its cations' strongest Bragg peak is over half a perfect crystal's. Glassy ones have 0.15 to 0.4 of it, and some lie between.", "The hybrid's gaps of these glasses can miss those of real films by about 2 eV either way. Silica's is 9.9 eV against a measured 8.9 (Afanas'ev and Stesmans, 2000), and MgO's barriers on GaN are 2.3 eV for holes and 0.1 for electrons, against a measured 1.2 and 2.8 (Supardan and colleagues, 2019)."], "quench_ps": 13.8, "partly_crystallised": false, "density_g_cm3": 4.79, "optical_permittivity_zz": 3.668, "gap_ev": {"r2scan": 3.683, "hse06": 4.709, "dielectric_dependent_pbe0": 5.644, "dielectric_dependent_pbe0_with_vibrations": 5.48}, "cations": {"Y": {"anions_around": 5.889, "median_bond_angstrom": 2.273}, "Zn": {"anions_around": 4.0, "median_bond_angstrom": 1.972}}, "largest_force_left_ev_angstrom": 0.028, "structure_from_learned_potential": {"lattice_angstrom": [[11.496, 0.0, 0.0], [0.0, 11.496, 0.0], [0.0, 0.0, 11.496]], "sites_fractional": [["O", 0.8118, 0.3692, 0.455], ["O", 0.7806, 0.9733, 0.0507], ["O", 0.7519, 0.0972, 0.6045], ["O", 0.8261, 0.4541, 0.7248], ["Y", 0.4232, 0.248, 0.5863], ["Y", 0.3867, 0.7349, 0.6388], ["O", 0.5436, 0.5361, 0.4738], ["Y", 0.3906, 0.2146, 0.2913], ["Y", 0.3392, 0.0063, 0.7598], ["O", 0.8184, 0.095, 0.3197], ["O", 0.6122, 0.3246, 0.6306], ["Y", 0.5722, 0.7917, 0.8764], ["O", 0.9929, 0.6743, 0.5599], ["O", 0.2106, 0.6235, 0.0309], ["O", 0.0517, 0.4521, 0.5276], ["Y", 0.7837, 0.5487, 0.9073], ["Y", 0.2908, 0.2691, 0.9281], ["O", 0.2185, 0.124, 0.6557], ["Y", 0.6418, 0.5107, 0.6555], ["Y", 0.4411, 0.9073, 0.3252], ["O", 0.0799, 0.9625, 0.4177], ["O", 0.7594, 0.6279, 0.5562], ["Y", 0.8469, 0.7734, 0.6498], ["O", 0.4946, 0.8358, 0.4981], ["Y", 0.6163, 0.9648, 0.6313], ["Y", 0.621, 0.371, 0.3978], ["Y", 0.4115, 0.026, 0.0546], ["O", 0.2897, 0.6179, 0.5147], ["Y", 0.6918, 0.0077, 0.209], ["O", 0.5087, 0.0693, 0.2215], ["O", 0.9788, 0.9188, 0.6328], ["Zn", 0.9657, 0.5315, 0.675], ["Zn", 0.1754, 0.9698, 0.2794], ["Y", 0.0997, 0.5122, 0.1349], ["Y", 0.6171, 0.6997, 0.1402], ["Y", 0.3418, 0.751, 0.0776], ["Y", 0.885, 0.2704, 0.2925], ["O", 0.7491, 0.8694, 0.5116], ["Y", 0.8321, 0.1333, 0.9648], ["O", 0.5171, 0.2212, 0.4278], ["O", 0.6917, 0.5179, 0.0777], ["Y", 0.8605, 0.8402, 0.9283], ["Y", 0.1144, 0.2029, 0.136], ["Y", 0.0324, 0.0916, 0.7331], ["Y", 0.1571, 0.1468, 0.4764], ["O", 0.4787, 0.3943, 0.2579], ["O", 0.7236, 0.7189, 0.9774], ["O", 0.9588, 0.5142, 0.9864], ["O", 0.3021, 0.899, 0.1936], ["O", 0.7237, 0.8669, 0.7735], ["O", 0.0839, 0.2503, 0.3174], ["O", 0.9534, 1.0, 0.8807], ["O", 0.9787, 0.1673, 0.5583], ["O", 0.0893, 0.4662, 0.7752], ["O", 0.7441, 0.6206, 0.302], ["Y", 0.8772, 0.0154, 0.4843], ["Y", 0.5546, 0.2633, 0.8246], ["O", 0.9329, 0.2472, 0.0784], ["O", 0.4814, 0.652, 0.9943], ["Y", 0.1028, 0.6435, 0.8756], ["O", 0.3051, 0.1829, 0.1142], ["O", 0.2146, 0.4941, 0.2811], ["O", 0.5305, 0.6457, 0.7393], ["O", 0.3039, 0.0628, 0.3769], ["Zn", 0.1381, 0.3989, 0.3929], ["Zn", 0.8012, 0.4993, 0.1967], ["O", 0.9029, 0.2239, 0.8007], ["O", 0.2948, 0.9115, 0.9422], ["O", 0.038, 0.7914, 0.977], ["O", 0.4764, 0.8802, 0.7429], ["O", 0.6181, 0.4528, 0.8427], ["O", 0.2448, 0.861, 0.6619], ["O", 0.951, 0.4716, 0.2621], ["O", 0.6296, 0.8474, 0.2788], ["O", 0.4415, 0.6977, 0.2492], ["O", 0.4443, 0.3674, 0.9696], ["Y", 0.8972, 0.5451, 0.4375], ["Y", 0.8187, 0.2719, 0.6273], ["O", 0.2774, 0.6147, 0.7671], ["O", 0.133, 0.1544, 0.9032], ["O", 0.9103, 0.6769, 0.8056], ["O", 0.3643, 0.3653, 0.7403], ["Y", 0.0074, 0.3497, 0.9044], ["O", 0.4149, 0.1314, 0.8964], ["Y", 0.4307, 0.5285, 0.8624], ["Y", 0.6454, 0.7218, 0.4313], ["Y", 0.2244, 0.4757, 0.6338], ["Y", 0.5892, 0.3632, 0.0932], ["O", 0.5223, 0.8687, 0.052], ["O", 0.1526, 0.3651, 0.0289], ["O", 0.0828, 0.0223, 0.1518], ["O", 0.2762, 0.3194, 0.4764], ["Y", 0.1147, 0.9592, 0.9834], ["O", 0.4929, 0.1076, 0.6824], ["O", 0.6612, 0.2207, 0.9733], ["Y", 0.1137, 0.8218, 0.5423], ["Y", 0.3816, 0.5493, 0.3537], ["O", 0.7189, 0.3339, 0.2343]]}, "structure_after_r2scan": {"lattice_angstrom": [[11.483, 0.083, 0.089], [0.083, 11.536, -0.22], [0.089, -0.22, 11.494]], "sites_fractional": [["O", 0.8104, 0.3682, 0.4575], ["O", 0.7782, 0.9761, 0.0495], ["O", 0.7515, 0.0942, 0.6141], ["O", 0.8191, 0.4484, 0.7255], ["Y", 0.4254, 0.2434, 0.5835], ["Y", 0.3856, 0.7326, 0.6402], ["O", 0.546, 0.5396, 0.4721], ["Y", 0.3904, 0.2149, 0.2909], ["Y", 0.3383, 0.0064, 0.7584], ["O", 0.8165, 0.096, 0.3252], ["O", 0.6088, 0.3242, 0.6253], ["Y", 0.5728, 0.7877, 0.8745], ["O", 0.9845, 0.7077, 0.5021], ["O", 0.2079, 0.6264, 0.0372], ["O", 0.0502, 0.4685, 0.5363], ["Y", 0.7829, 0.543, 0.9065], ["Y", 0.2922, 0.2681, 0.9324], ["O", 0.2139, 0.1219, 0.6573], ["Y", 0.6415, 0.5104, 0.6526], ["Y", 0.4437, 0.9081, 0.3265], ["O", 0.0797, 0.9738, 0.416], ["O", 0.7602, 0.6272, 0.5574], ["Y", 0.8565, 0.7719, 0.6408], ["O", 0.4916, 0.8338, 0.4979], ["Y", 0.6188, 0.9604, 0.636], ["Y", 0.6208, 0.3706, 0.3978], ["Y", 0.4118, 0.0239, 0.0529], ["O", 0.2933, 0.6117, 0.5187], ["Y", 0.6916, 0.0091, 0.2121], ["O", 0.5081, 0.0689, 0.2197], ["O", 0.9811, 0.9231, 0.632], ["Zn", 0.9662, 0.5098, 0.6859], ["Zn", 0.1779, 0.9755, 0.2788], ["Y", 0.0997, 0.5164, 0.1415], ["Y", 0.6181, 0.7008, 0.1382], ["Y", 0.3415, 0.7518, 0.0777], ["Y", 0.8839, 0.2698, 0.2969], ["O", 0.7494, 0.8688, 0.5127], ["Y", 0.8291, 0.1356, 0.9663], ["O", 0.519, 0.2216, 0.4227], ["O", 0.6911, 0.5157, 0.0748], ["Y", 0.8572, 0.8434, 0.9245], ["Y", 0.1148, 0.2042, 0.1391], ["Y", 0.0295, 0.0912, 0.7341], ["Y", 0.1546, 0.1529, 0.4806], ["O", 0.4765, 0.3931, 0.2606], ["O", 0.7267, 0.7157, 0.9721], ["O", 0.9604, 0.5152, 0.9865], ["O", 0.3062, 0.9009, 0.1961], ["O", 0.7269, 0.8602, 0.7723], ["O", 0.0839, 0.2541, 0.3232], ["O", 0.9509, 0.0008, 0.88], ["O", 0.9752, 0.1682, 0.5614], ["O", 0.0958, 0.4499, 0.7809], ["O", 0.7427, 0.6221, 0.2972], ["Y", 0.8769, 0.0134, 0.4847], ["Y", 0.5528, 0.2639, 0.8216], ["O", 0.933, 0.245, 0.0823], ["O", 0.483, 0.6512, 0.9941], ["Y", 0.1019, 0.6358, 0.8792], ["O", 0.3062, 0.1843, 0.1153], ["O", 0.2134, 0.4984, 0.2869], ["O", 0.5266, 0.6432, 0.7399], ["O", 0.3053, 0.069, 0.3799], ["Zn", 0.1396, 0.4034, 0.3972], ["Zn", 0.7991, 0.4932, 0.1956], ["O", 0.9002, 0.2258, 0.8059], ["O", 0.2942, 0.9104, 0.9437], ["O", 0.0332, 0.7928, 0.9694], ["O", 0.4783, 0.8795, 0.7461], ["O", 0.6151, 0.4528, 0.8399], ["O", 0.2457, 0.8606, 0.6612], ["O", 0.9499, 0.4672, 0.2612], ["O", 0.6308, 0.8503, 0.2798], ["O", 0.4425, 0.6998, 0.249], ["O", 0.4433, 0.3693, 0.9706], ["Y", 0.8989, 0.5516, 0.4351], ["Y", 0.8152, 0.2701, 0.6288], ["O", 0.2753, 0.6124, 0.7704], ["O", 0.1326, 0.1538, 0.9077], ["O", 0.9255, 0.6631, 0.7843], ["O", 0.3691, 0.3618, 0.7417], ["Y", 0.011, 0.3434, 0.9123], ["O", 0.4167, 0.1294, 0.8971], ["Y", 0.4301, 0.5264, 0.8628], ["Y", 0.6465, 0.7224, 0.4313], ["Y", 0.2291, 0.4724, 0.637], ["Y", 0.5865, 0.3643, 0.0939], ["O", 0.5234, 0.8661, 0.0522], ["O", 0.1529, 0.3646, 0.0383], ["O", 0.0872, 0.0239, 0.1508], ["O", 0.2723, 0.3226, 0.485], ["Y", 0.1122, 0.9586, 0.9794], ["O", 0.4898, 0.1049, 0.679], ["O", 0.6592, 0.2245, 0.97], ["Y", 0.1172, 0.8325, 0.5307], ["Y", 0.3837, 0.5525, 0.353], ["O", 0.7192, 0.3335, 0.2317]]}, "run_times": ["r²SCAN and HSE06 on the channel's crystal in our DFT code (4 atoms): 11 s on 16 vCPUs (Intel Xeon).", "melt, quench and vibrations of the glass with PET-MAD, 6 runs (98 atoms): 1,544 to 2,130 s each on 4 vCPUs (AMD EPYC).", "r²SCAN relaxation of the glass in our DFT code, 6 runs (98 atoms): 142 to 667 s each on 16 vCPUs (Intel Xeon).", "levels of the glass in our DFT code, once with HSE06 and twice with dielectric-dependent PBE0, 6 runs (98 atoms): 354 to 741 s each on 16 vCPUs (Intel Xeon).", "melt and quench of the insulator on the channel with PET-MAD, 10 runs (280 atoms): 936 to 2,673 s each on 16 vCPUs (AMD EPYC, Intel Xeon).", "r²SCAN relaxation of the stack in our DFT code, 10 runs (370 atoms): 285 to 1,100 s each on 16 vCPUs (Intel Xeon)."]}